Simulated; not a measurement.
{"title": "The residual resistivity of NiSi (MnP type) with B on sites of Si, 3.1 for each 100 of all its sites, which is 6% of its Si sites", "composition, at.%": {"Ni": 50.0, "Si": 46.9, "B": 3.1}, "the perfect crystal": "NiSi (MnP type), Pnma (62)", "series": ["The residual resistivity of NiSi (MnP type) with B on sites of Si", "The residual resistivity of NiSi (MnP type) with defects, about 3 for each 100 of all the crystal's sites", "The residual resistivity of silicides with B on sites of Si, about 3 for each 100 of all the crystal's sites"], "method": "The Kubo–Greenwood formula, summed by our own script on the levels and velocities of plane-wave PAW DFT in VASP 6.6.1, in r²SCAN, PBEsol and LDA, all on structures that PBEsol relaxed at 520 eV on 2×2×2 k-points. Each method has one self-consistent run on each cell, on 8 other inequivalent k-points, at 400 eV, with a Gaussian smearing of 0.1 eV and the PBE PAW datasets B, Si and Ni. These cells have no spin, since PBEsol, begun with parallel moments, had kept none over 0.15 μB by the end of its relaxation, though its iterations can lose weak ones. A periodic cell conducts perfectly by itself, so each one's conductivity, as a mean over directions, was summed with an added scattering rate η of 0.1 to 0.5 eV (a Lorentzian's half width), and fitted to 1/(ρ + aη) + cη. The result is the cells' mean ρ, and the extrapolation is our own. The atoms are at rest, so it leaves out phonons, as well as grain boundaries, surfaces, spin–orbit coupling and localisation beyond the cell.", "structures found by": "Three supercells of different shapes each had 96 Ni and 96 Si sites. In each, 6 random Si atoms were replaced by B. Each cell was shaken and relaxed on the learned potential PET-MAD, and PBEsol then relaxed its atoms and its cell. The disorder is frozen in, and wasn't annealed. We didn't calculate whether the crystal would hold so much, or would hold it in this form, so a real film may instead have other defects, clusters or a second phase.", "our tests": "We compared about 680 of our results with about 3 defects for each 100 sites, in PBEsol, with the dilute limit by another method and program, which they needn't match exactly. In hosts with ample carriers, about 530 defects with no spin gave a median of 0.99 times that limit, with four fifths between 0.78 and 1.22 times, and all between 0.3 and 2.5. Another 70 weak scatterers, whose limit is under 5 µΩ·cm, gave 0.8 to 2.3 times, and 34 that were run with spin 0.2 to 1.9. In semimetals and other hosts with few carriers, 46 gave 0.1 to 3.3 times. That leaves out the cases that we call unresolved and ten whose guests lay in another place, and no larger amount was compared. The functionals share these errors, so their spread is no bound on them.", "lab check": "This method narrowly passed its lab check on crystals. r²SCAN (or PBEsol, for three with moments) was off by a factor of 1.32 on average, where our limit for passing is 1.35, against the measured residual resistivities of 21 crystals with 2 to 26% of vacancies or solutes. It gave 0.6 to 1.3 times the measured value, but 3.5 times for one nitride whose perfect crystal is unstable. It put in the right order all ten pairs that differ only in amount, and whose measured values differ by over 20%. None had interstitials or exchanged atoms, and none was of NiAl, TiN, Ru, Mo, Rh or Ir.", "doubts": ["Some of these results are doubtful; see the notes after them."], "results": {"r²SCAN": {"the residual resistivity, in µΩ·cm": 10.8, "the same from each cell alone, µΩ·cm": [12.1, 10.6, 9.8], "the same from η of 0.2 to 0.6 eV, µΩ·cm": 14.0, "the same for the perfect crystal, which should give zero, µΩ·cm": 0.9, "states at the Fermi level, per eV and atom": 0.26, "the perfect crystal's states there": 0.26}, "PBEsol": {"the residual resistivity, in µΩ·cm": 10.6, "the same from each cell alone, µΩ·cm": [11.1, 10.7, 10], "the same from η of 0.2 to 0.6 eV, µΩ·cm": 13.8, "the same for the perfect crystal, which should give zero, µΩ·cm": 0.9, "states at the Fermi level, per eV and atom": 0.27, "the perfect crystal's states there": 0.27}, "LDA": {"the residual resistivity, in µΩ·cm": 10.4, "the same from each cell alone, µΩ·cm": [10.9, 10.6, 9.9], "the same from η of 0.2 to 0.6 eV, µΩ·cm": 13.6, "the same for the perfect crystal, which should give zero, µΩ·cm": 0.9, "states at the Fermi level, per eV and atom": 0.27, "the perfect crystal's states there": 0.27}}, "the methods' range, as % of their mean": 4, "the resistivity over the number of defects for each 100 of all the sites, µΩ·cm": {"r²SCAN": 3.5, "PBEsol": 3.4, "LDA": 3.3}, "each element's rough share of the states at the Fermi level within the atoms' spheres, in r²SCAN, %": {"Ni": 80, "Si": 18, "B": 1}, "the relaxed cells, in PBEsol": {"density, g/cm³": 6.12, "the perfect crystal's density, g/cm³": 6.09, "swelling over the perfect crystal with as many sites, % by volume (unsure by 0.5 points or more)": -1.8, "the largest principal strain of any cell against the perfect crystal, at equal volumes, % (unsure by up to 2 points)": 2.1, "rms move of the atoms from their sites, Å": 0.09, "shortest and typical distance from an atom of the first element to the nearest of the second, Å": {"B–B": [2.61, 4.54], "B–Si": [2.44, 2.49], "B–Ni": [2.04, 2.08], "Si–Si": [2.55, 2.61], "Si–Ni": [2.23, 2.26], "Ni–Ni": [2.46, 2.62]}}, "the first cell": {"vectors, Å": [[0.01, 6.462, -11.203], [-10.295, -6.455, -5.588], [-10.301, 6.451, 5.604]], "atoms, Å": [["B", -14.54, 4.0, 0.38], ["B", -8.65, 2.43, -8.05], ["B", -8.65, 2.41, -2.46], ["B", -6.78, 7.27, -8.72], ["B", -17.1, 4.1, -8.77], ["B", -17.09, 7.22, -8.78], ["Si", -14.53, 0.8, -5.15], ["Si", -13.82, 2.42, -2.35], ["Si", -11.29, 2.45, -0.38], ["Si", -11.93, 0.83, -3.24], ["Si", -14.54, 0.81, 0.53], ["Si", -13.84, 8.89, -7.92], ["Si", -11.22, 8.88, -6.01], ["Si", -11.96, 7.31, -8.85], ["Si", -14.52, 4.08, -10.74], ["Si", -13.85, 5.66, -7.97], ["Si", -11.18, 5.62, -6.07], ["Si", -11.91, 4.04, -8.83], ["Si", -14.55, 4.05, -5.18], ["Si", -13.8, 5.64, -2.36], ["Si", -11.22, 5.55, -0.48], ["Si", -11.92, 4.02, -3.19], ["Si", -3.51, -0.85, -2.38], ["Si", -11.2, 12.09, -6.03], ["Si", -11.94, 4.01, 2.42], ["Si", -14.53, 7.27, -5.18], ["Si", -3.5, 2.41, -7.94], ["Si", -11.22, 8.88, -0.47], ["Si", -11.93, 7.26, -3.25], ["Si", -9.32, -2.47, -5.12], ["Si", -8.66, -0.74, -2.33], ["Si", -6.15, 5.73, -11.65], ["Si", -6.85, -2.44, -3.26], ["Si", -9.35, 0.81, -10.73], ["Si", -6.03, 2.41, -6.01], ["Si", -6.85, 0.86, -8.82], ["Si", -9.38, 0.82, -5.16], ["Si", -6.02, 2.37, -0.42], ["Si", -6.79, 0.81, -3.25], ["Si", -9.41, 0.84, 0.42], ["Si", -8.57, 8.84, -7.95], ["Si", -6.08, 8.92, -6.04], ["Si", -9.31, 4.11, -10.71], ["Si", -8.6, 5.65, -7.91], ["Si", -6.13, 5.6, -6.07], ["Si", -6.84, 4.07, -8.87], ["Si", -9.35, 4.01, -5.16], ["Si", -8.64, 5.58, -2.3], ["Si", -6.12, 5.59, -0.48], ["Si", -6.84, 3.96, -3.23], ["Si", -9.31, 3.94, 0.46], ["Si", -8.63, 5.64, 3.23], ["Si", -16.34, 5.66, -11.62], ["Si", -6.79, 3.97, 2.32], ["Si", -9.31, 7.3, -5.12], ["Si", -8.59, 8.93, -2.36], ["Si", -16.38, 2.42, -6.06], ["Si", -6.81, 7.29, -3.28], ["Si", -9.37, 7.24, 0.44], ["Si", -18.95, 2.4, -2.35], ["Si", -16.31, 2.45, -0.41], ["Si", -17.09, 0.8, -3.25], ["Si", -9.34, 10.54, -5.14], ["Si", -18.82, 5.65, -7.99], ["Si", -16.37, 5.67, -6.05], ["Si", -4.21, 0.73, -5.13], ["Si", -3.48, 2.41, -2.37], ["Si", -11.2, -4.05, -6.04], ["Si", -1.65, 0.73, -3.31], ["Si", -4.2, 0.78, 0.41], ["Si", -13.81, 2.41, -13.54], ["Si", -11.18, 2.43, -11.6], ["Si", -11.93, 0.81, -14.39], ["Si", -4.27, 4.1, -10.71], ["Si", -3.54, 5.68, -7.95], ["Si", -11.22, -0.78, -11.62], ["Si", -1.64, 4.06, -8.83], ["Si", -4.22, 4.04, -5.15], ["Si", -13.8, -0.8, -7.94], ["Si", -11.2, -0.77, -6.08], ["Si", -11.94, -2.41, -8.85], ["Si", -14.52, -2.47, -5.12], ["Si", -13.79, -0.81, -2.36], ["Si", -11.2, 5.7, -11.68], ["Si", -11.92, -2.44, -3.23], ["Si", -14.57, 0.85, -10.72], ["Si", -13.84, 2.45, -7.96], ["Si", -11.23, 2.45, -5.99], ["Si", -11.91, 0.86, -8.83], ["Si", -9.34, -5.68, -5.16], ["Si", -8.57, 2.37, -13.57], ["Si", -6.1, 2.44, -11.64], ["Si", -9.36, -2.41, -10.75], ["Si", -8.64, -0.76, -7.89], ["Si", -6.09, -0.8, -6.05], ["Si", -17.09, 4.04, -3.22], ["Ni", -15.4, 0.8, -1.74], ["Ni", -12.93, 2.44, -4.54], ["Ni", -10.25, 2.43, -3.8], ["Ni", -12.86, 0.81, -1.03], ["Ni", -15.52, 7.3, -7.44], ["Ni", -13.02, 2.54, 1.06], ["Ni", -10.34, 2.41, 1.8], ["Ni", -12.83, 7.25, -6.65], ["Ni", -15.51, 4.06, -7.4], ["Ni", -12.89, 5.66, -10.15], ["Ni", -10.31, 5.69, -9.44], ["Ni", -12.84, 4.06, -6.65], ["Ni", -15.4, 4.05, -1.72], ["Ni", -12.9, 5.63, -4.55], ["Ni", -10.31, 5.63, -3.85], ["Ni", -12.95, 4.02, -0.99], ["Ni", -5.14, 4.08, -12.92], ["Ni", -12.97, 5.49, 1.03], ["Ni", -10.33, 5.59, 1.73], ["Ni", -12.85, 10.5, -6.61], ["Ni", -5.11, 0.8, -7.35], ["Ni", -12.93, 8.89, -4.53], ["Ni", -10.31, 8.9, -3.83], ["Ni", -12.81, 7.22, -1.04], ["Ni", -10.21, 4.03, -12.93], ["Ni", -7.77, -0.78, -4.56], ["Ni", -5.16, -1.01, -3.93], ["Ni", -7.69, 4.06, -12.26], ["Ni", -10.2, 0.94, -7.36], ["Ni", -7.78, 2.44, -10.13], ["Ni", -5.2, 2.43, -9.45], ["Ni", -7.73, 1.01, -6.71], ["Ni", -10.21, 0.95, -1.76], ["Ni", -7.78, 2.39, -4.52], ["Ni", -5.18, 2.41, -3.86], ["Ni", -7.74, 1.01, -1.14], ["Ni", -10.24, 7.28, -7.33], ["Ni", -7.7, 2.2, 1.14], ["Ni", -5.23, 2.29, 1.77], ["Ni", -7.65, 7.27, -6.64], ["Ni", -10.18, 3.94, -7.36], ["Ni", -7.73, 5.89, -10.05], ["Ni", -5.27, 5.79, -9.42], ["Ni", -7.72, 3.84, -6.73], ["Ni", -10.18, 3.88, -1.75], ["Ni", -7.76, 5.61, -4.53], ["Ni", -5.22, 5.63, -3.85], ["Ni", -7.71, 3.8, -1.11], ["Ni", -10.21, 10.47, -7.33], ["Ni", -7.76, 5.61, 1.03], ["Ni", -15.49, -0.83, -3.86], ["Ni", -7.66, 10.52, -6.66], ["Ni", -10.23, 7.24, -1.75], ["Ni", -7.71, 9.04, -4.48], ["Ni", -15.56, 2.54, -9.43], ["Ni", -7.68, 7.26, -1.06], ["Ni", -10.27, 7.23, 3.83], ["Ni", -18.06, 2.43, -4.54], ["Ni", -15.5, 2.43, -3.86], ["Ni", -17.94, 0.79, -1.05], ["Ni", -10.23, 10.53, -1.74], ["Ni", -17.98, 5.69, -10.06], ["Ni", -15.6, 5.64, -9.4], ["Ni", -17.96, 4.06, -6.65], ["Ni", -5.09, 0.77, -1.79], ["Ni", -2.61, 2.4, -4.57], ["Ni", -10.34, -4.05, -9.46], ["Ni", -2.51, 0.78, -1.08], ["Ni", -5.21, 7.26, -7.36], ["Ni", -12.9, -4.05, -4.54], ["Ni", -10.32, -4.07, -3.83], ["Ni", -12.85, 0.83, -12.21], ["Ni", -5.12, 4.03, -7.37], ["Ni", -2.61, 5.66, -10.14], ["Ni", -10.3, -0.78, -15.02], ["Ni", -2.53, 4.06, -6.65], ["Ni", -5.1, 4.01, -1.75], ["Ni", -12.92, -0.77, -10.13], ["Ni", -10.33, -0.79, -9.42], ["Ni", -12.81, -2.43, -6.64], ["Ni", -15.39, 4.05, -12.95], ["Ni", -12.9, -0.82, -4.55], ["Ni", -10.33, -0.81, -3.86], ["Ni", -12.8, 4.04, -12.24], ["Ni", -15.42, 0.79, -7.35], ["Ni", -12.91, 2.45, -10.14], ["Ni", -10.22, 2.46, -9.4], ["Ni", -12.83, 0.83, -6.65], ["Ni", -10.21, 0.8, -12.93], ["Ni", -7.67, -4.22, -4.48], ["Ni", -15.47, 2.56, 1.71], ["Ni", -7.66, 0.8, -12.26], ["Ni", -10.24, -2.43, -7.34], ["Ni", -7.75, -0.8, -10.12], ["Ni", -15.5, 5.68, -3.86], ["Ni", -7.66, -2.45, -6.64]]}, "notes_on_the_results": {"doubts": ["In r²SCAN, PBEsol and LDA a higher range of η moves the value by over 20%."]}, "run_times": ["relaxations with the learned potential PET-MAD, and not DFT, 4 runs (192 atoms): 30 to 40 s each on 4 vCPUs (AMD EPYC).", "PBEsol test for moments, in VASP, 4 runs (192 atoms): 892 to 1,264 s each on 32 vCPUs (AMD EPYC, Intel Xeon).", "PBEsol relaxation, in VASP, 5 runs (192 atoms): 543 to 5,033 s each on 32 vCPUs (AMD EPYC, Intel Xeon).", "r²SCAN single point with optical matrix elements, in VASP, 6 runs (192 atoms): 1,227 to 2,745 s each on 32 vCPUs (AMD EPYC, Intel Xeon).", "PBEsol single point with optical matrix elements, in VASP, 6 runs (192 atoms): 925 to 2,829 s each on 32 vCPUs (AMD EPYC, Intel Xeon).", "LDA single point with optical matrix elements, in VASP, 6 runs (192 atoms): 888 to 1,858 s each on 32 vCPUs (AMD EPYC, Intel Xeon)."]}